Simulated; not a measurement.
{"formula": "CrV(P2O7)2", "space_group": "P1", "property": "relaxed structure and formation energy", "method": {"name": "r²SCAN+U (U = 1 eV on Cr and 1 eV on V)", "program": "dft", "known_error": "On oxides and halides with a U in our tests, it missed measured formation enthalpies by 0.03 eV per atom and volumes by 1% on average. Its competing phases and elements may have used any of our builds. Put on one zero, their energies agreed within 0.13 meV per atom in nine of ten, but about one magnetic run in fifty ended in another state."}, "notes": ["A learned potential took the relaxation's first steps, and DFT finished it. No distortion of lower symmetry was looked for, except any that an order of spins or orbitals brings, so the crystal may be unstable against one.", "The hull is built from a list of measured and predicted phases of these elements, in the same method. Most of those were relaxed by a learned potential and then loosely by DFT, which in a few left the potential's cell as it was.", "The energies of the metals with a U, and of O₂, F₂ and Cl₂, each have a shift that is fitted to measured formation enthalpies.", "A label such as P1 counts that element's sites, in the structure's order.", "The formation energy is relative to Cr's fitted energy, V's fitted energy, black P (measured enthalpies usually start from red P or else from white P, which lies higher) and O₂'s fitted energy.", "Our list of phases has no other structure of this formula, so none was compared.", "The relaxed crystal is itself among the listed phases, one from the Materials Project.", "In our tests on oxides, the gap in r²SCAN with a U missed measured ones by 0.5 eV on average, and was about as often too wide as too narrow.", "r²SCAN+U can choose the wrong magnetic order, or give one to a crystal that really has none."], "caution": "Some of these results are doubtful; see the notes after them.", "values": {"formation_energy_eV_per_atom": -2.393, "energy_above_hull_meV_per_atom": 27, "band_gap_eV": 0.49, "gap_is_direct": false, "least_direct_gap_eV": 0.65, "density_g_per_cm3": 2.97, "volume_Å3_per_atom": 12.6, "magnetic_order": "ferromagnetic", "kind_of_order_is_decided_in_this_method": false, "net_moment_μB_per_formula_unit": 3.0, "dimensions_of_bonding": 3, "is_polar": true, "nearest_neighbours_Å": {"P–O": 1.48, "V–O": 1.82, "Cr–O": 1.96}, "neighbours": {"Cr": "6 O (2 at 1.96, 2 at 1.97 and 2 at 1.98 Å) [CrO₆ octahedron, angles 84 to 97°]", "V": "6 O at 1.82 to 1.89 Å [VO₆ octahedron]", "P1, P2, P3 and P4": "4 O at 1.48 to 1.62 Å", "O1, O4, O6, O7, O8 and O11": "1 P at 1.53 to 1.56 Å and 1 V at 1.82 to 1.89 Å (P–O–V 136 to 161°)", "O2, O3, O5, O9, O12 and O14": "1 P at 1.48 to 1.50 Å and 1 Cr at 1.96 to 1.98 Å (P–O–Cr 128 to 150°)", "O10 and O13": "2 P at 1.58 to 1.62 Å (124 to 129° apart)"}, "lowest_mixture_of_other_formulas": [{"formula": "CrP3O9", "space_group": "P2_1/c", "share_of_atoms": 0.65, "formation_energy_eV_per_atom": -2.431, "structure_is_from": "the Materials Project"}, {"formula": "VO(PO4)", "space_group": "P4/n", "share_of_atoms": 0.35, "formation_energy_eV_per_atom": -2.397, "structure_is_from": "the Materials Project"}], "energy_above_that_mixture_meV_per_atom": 27}, "structure": {"cell": {"a": 4.787, "b": 6.928, "c": 7.894, "alpha": 89.52, "beta": 89.23, "gamma": 74.33}, "sites": [["Cr", "1a", -0.0024, 0.0011, -0.0006], ["V", "1a", 0.4315, 0.5405, 0.499], ["P", "1a", 0.4549, 0.1591, 0.7631], ["P", "1a", 0.6053, 0.7672, 0.1798], ["P", "1a", 0.8252, 0.7747, 0.6876], ["P", "1a", 0.9846, 0.3787, 0.2605], ["O", "1a", 0.0726, 0.7141, 0.5577], ["O", "1a", 0.08, 0.1901, 0.1628], ["O", "1a", 0.1806, 0.1029, 0.8035], ["O", "1a", 0.2467, 0.4441, 0.3223], ["O", "1a", 0.3647, 0.8072, 0.0554], ["O", "1a", 0.3858, 0.3471, 0.6462], ["O", "1a", 0.4916, 0.7397, 0.3621], ["O", "1a", 0.6252, 0.6359, 0.6727], ["O", "1a", 0.6338, 0.1822, 0.9122], ["O", "1a", 0.6457, -0.0062, 0.6335], ["O", "1a", 0.783, 0.3733, 0.4145], ["O", "1a", 0.7905, 0.9099, 0.1873], ["O", "1a", 0.8054, 0.5463, 0.1368], ["O", "1a", 0.9288, 0.7804, 0.8645]], "relaxed_in": "r²SCAN+U (U = 1 eV on Cr and 1 eV on V)", "before_relaxation": {"source": "a calculated one from the Materials Project", "space_group": "P1", "cell": {"a": 4.866, "b": 6.988, "c": 8.056, "alpha": 89.47, "beta": 89.26, "gamma": 74.11}, "sites": [["Cr", "1a", 0, 0, 0], ["V", "1a", 0.4278, 0.5442, 0.4992], ["P", "1a", 0.4562, 0.1657, 0.7673], ["P", "1a", 0.6061, 0.7608, 0.1761], ["P", "1a", 0.8251, 0.7816, 0.6855], ["P", "1a", 0.98, 0.3738, 0.2647], ["O", "1a", 0.0715, 0.726, 0.557], ["O", "1a", 0.0812, 0.1833, 0.1711], ["O", "1a", 0.1844, 0.1108, 0.8095], ["O", "1a", 0.2342, 0.4414, 0.3303], ["O", "1a", 0.3695, 0.7991, 0.0519], ["O", "1a", 0.3842, 0.3555, 0.6536], ["O", "1a", 0.4878, 0.7381, 0.356], ["O", "1a", 0.6284, 0.6426, 0.6672], ["O", "1a", 0.6382, 0.187, 0.913], ["O", "1a", 0.6428, 0.002, 0.6357], ["O", "1a", 0.7727, 0.3696, 0.4138], ["O", "1a", 0.7918, 0.9015, 0.1836], ["O", "1a", 0.8053, 0.5381, 0.1375], ["O", "1a", 0.9288, 0.782, 0.8606]]}}, "notes_on_the_results": {"notes": ["Through its 6 O, Cr shares corners with 6 P. Through its 6 O, V shares corners with 6 P. Through their 4 O, P1 and P2 each share corners with 2 Cr, 1 V and 1 P (P–O–P 124 to 129°). Through their 4 O, P3 and P4 each share corners with 1 Cr, 2 V and 1 P (P–O–P 124 to 129°).", "The magnetic order is undecided, since the lowest states are too close to rank with confidence.", "The gap depends on the order: in r²SCAN+U and on the same k-points, another state, with opposed spins and no net moment, has a gap that is 0.06 eV wider.", "Occupations of the d shells' natural orbitals, out of 1 for each spin, with U = 1 eV on Cr and 1 eV on V: Cr, majority 0.97 × 2, 0.96, 0.27 × 2 and minority 0.22 × 2, 0.09, 0.08, 0.07; V, majority 0.35 × 2, 0.31, 0.28, 0.26 and minority 0.35, 0.34, 0.27 × 2, 0.24.", "The electrons with a U may settle in several states, and this is the lowest that a search found in this cell.", "The band gap is indirect, from the zone-boundary point k = (0.5, 0.5, 0.5) to the zone-boundary point k = (0, 0.5, 0). Both edges of the gap belong to the majority spin. The least direct gap within one spin lies at the zone-boundary point k = (0.5, 0.5, 0.5). Here k is in the reciprocal axes of the conventional cell."]}, "run_times": {"relaxation_and_ground_state": ["The learned potential PET-OMat, first guess at the structure, which DFT may not use (20 atoms): 14 s on 4 vCPUs (AMD EPYC).", "r²SCAN+U single point, 3 runs (20 atoms, spin-polarised): from 17 s (24 k-points, light settings) to 1.7 min (192 k-points) on 4 vCPUs, summing to 2.7 min.", "r²SCAN+U single point, 14 runs: from 12 s (20 atoms, 72 k-points, light settings) to 68 s (40 atoms, 96 k-points, spin-polarised) on 16 vCPUs (AMD EPYC), summing to 7.1 min.", "r²SCAN+U single point, 2 runs (20 atoms, spin-polarised): 3 s (24 k-points, light settings) and 4 s (192 k-points) on one H100 GPU.", "r²SCAN+U relaxation (20 atoms, 72 k-points, spin-polarised, 8 steps): 98 s on 4 vCPUs (AMD EPYC 9R45).", "r²SCAN+U search for the lowest filling of the orbitals (20 atoms, 12 k-points, spin-polarised, light settings): 58 s on 4 vCPUs (Intel Xeon 6975P-C).", "r²SCAN+U single point with band energies (20 atoms, 192 k-points, bands at 281 k-points, spin-polarised): 6 s on one H100 GPU.", "r²SCAN+U single point with band energies (20 atoms, 192 k-points, bands at 45 k-points, spin-polarised): 3.8 min on 4 vCPUs (Intel Xeon Platinum 8488C).", "r²SCAN+U single point with band energies (20 atoms, 192 k-points, bands at 30 k-points, spin-polarised): 29 s on 16 vCPUs (AMD EPYC).", "Together these used 2.6 vCPU-hours and 14 s of an H100."]}}